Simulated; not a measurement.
{"formula": "SrNiC2", "space_group": "Amm2", "property": "refractive index and optical absorption", "method": {"name": "r²SCAN by independent particles, moved to HSE06's gap, without excitons, local fields, phonons or spin–orbit coupling", "program": "dft", "known_error": "In our tests on 54 crystals with direct gaps over 1.2 eV, it missed the refractive index measured below the gap by 3% on average, while Abbe numbers were about a quarter too high, and absorption near the edge was often only half the measured."}, "notes": ["The onsets share the error of HSE06's gap. In our tests on eight compounds of Cr, Fe, Co or Ni without moments, HSE06's gap was always wider than the measured one, by 0.5 to 2.3 eV, about as much as it lay above plain r²SCAN's.", "Coordinates of k are in the reciprocal axes of the conventional cell.", "The remaining notes are on the crystal's structure and ground state.", "In an intermetallic compound, boride, carbide or silicide of a transition metal, the gap in r²SCAN can be too wide as well as too narrow."], "values": {"refractive_index_at_long_wavelengths": 3.18, "electronic_permittivity": 10.1, "refractive_index_at_589_nm": 4.61, "refractive_index_at_589_nm_by_polarisation": {"along a": 4.01, "along b": 4.81, "along c": 4.99}, "birefringence_at_long_wavelengths": 0.686, "birefringence_at_589_nm": 0.984, "abbe_number": null, "onset_of_direct_absorption_at_1_per_μm_eV": 1.21, "onset_above_band_gap_eV": 0.61, "onset_of_direct_absorption_at_10_per_μm_eV": 1.96, "direct_absorption_at_589_nm_per_μm": 25, "efficiency_of_an_ideal_solar_cell_0.5_μm_thick_by_direct_absorption_percent": 12.9}, "structure": {"cell": {"a": 4.01, "b": 4.573, "c": 6.119}, "sites": [["Sr", "2a", 0, 0, 0], ["Ni", "2b", 0.5, 0, 0.3805], ["C", "4e", 0.5, 0.1452, 0.6871]], "relaxed_in": "r²SCAN", "starting_structure": "a calculated one from the Alexandria database"}, "ground_state": {"method": "r²SCAN", "program": "dft", "energy_above_hull_meV_per_atom": 0, "magnetic_order": "none"}, "notes_on_the_results": {"notes": ["Every transition is moved up by 0.42 eV, which makes the least direct gap 0.91 eV, as in HSE06. The band gap in HSE06 is 0.61 eV, and without phonons nothing is absorbed between the two.", "The transition across r²SCAN's least direct gap, at a point near k = (0.5, 0.3, 0), is weak: its Kane energy 2|p|²/m is 0.04 eV, as a mean over polarisations (0.12 along a, 0.00 along b and 0.00 along c). The first transition at that point whose mean Kane energy is 1 eV or more lies 2.16 eV higher.", "Direct absorption that is under 1 per μm, but can still matter in a thick piece, begins at the least direct gap of 0.91 eV.", "Some polarisation reaches 1 per μm at 0.92 eV, and at 1.45 eV all of them do, a spread of 0.53 eV. By axis, it is first reached at 0.92 eV along a, 1.45 eV along b and 1.16 eV along c. In between, the strongest absorption falls back to 1.5 per μm, at 1.16 eV.", "Up to 8 eV, the mean ε₂, smoothed, has a peak of 16 at 2.6 eV.", "Light of 589 nm lies above the direct gap, so the index there is the real part of a complex one, which we haven't tested and which can change fast with the wavelength. The mean index doesn't rise from 656 nm to 486, where it is 4.03 and 3.60, so it has no Abbe number.", "Sunlight (AM1.5G) offers 62.0 mA/cm² above the band gap of 0.61 eV, of which a film 500 nm thick on a mirror, with no reflection at its front, absorbs 42.9 by direct transitions. With only the radiative loss of a perfect absorber with that gap, a film's efficiency would be 12.9%. With so indirect a gap a real film also absorbs with a phonon's help, as silicon does, and could be far more efficient."]}, "run_times": {"this_property": ["HSE06 single point with band energies, 2 runs (4 atoms, 7×7×7 k-mesh): 13 s (bands at 5 k-points) and 13 s (bands at 7 k-points) on 16 vCPUs (AMD EPYC).", "r²SCAN single point with independent-particle optics, 2 runs (4 atoms, 576 k-points): 13 s (1 k-point for the optics, 16 empty bands) and 2.4 min (23 empty bands) on 4 vCPUs (AMD EPYC).", "Together these used 17 vCPU-minutes."]}}